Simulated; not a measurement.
{"formula": "C18H10Cl8CuF4N2S2", "space_group": "P-1", "property": "magnetic ordering temperature, exchange couplings and magnons", "method": {"name": "r²SCAN+rVV10 fit to collinear orders' energies, with a classical Monte Carlo", "program": "The DFT code and UppASD 6.0.2", "known_error": "Our tests had too few crystals with such spins to give its error."}, "notes": ["These values belong to the calculated collinear order, which may well not be the real one, and another order would have others.", "The couplings are from the energies of collinear orders, with the relaxed crystal held. 12 runs were made, in cells of up to 90 atoms. The k-meshes have 8 to 12 points.", "This fit gave KCuF₃ five times its measured temperature, so with spins on Cu its temperatures may be far too high.", "The model leaves out anisotropy, which can hold a collinear order against a small gain.", "The Curie–Weiss temperature is much rougher than an ordering temperature, and can have the wrong sign where couplings compete.", "A coupling's neighbours are the number of such pairs that an atom of its first site has, on average.", "With the same couplings, quantum spins S would have mean-field and Curie–Weiss temperatures (S + 1)/S times as large as these classical ones.", "The remaining notes are on the crystal's structure and ground state.", "r²SCAN binds monovalent Cu in halides too weakly against divalent Cu and the metal, by 0.3 to 0.5 eV for each Cu atom in our tests against measurement. So it makes the real CuCl, CuBr and CuI unstable, and halides with less Cu too stable.", "Without a U, the gap in r²SCAN+rVV10 of a compound with moments on an open d shell can be several times too narrow.", "r²SCAN+rVV10 can choose the wrong magnetic order, or give one to a crystal that really has none."], "caution": "Some of these results are doubtful; see the notes after them.", "values": {"curie_temperature_K": null, "mean_field_temperature_K": null, "curie_weiss_temperature_K": -1.0, "model_keeps_the_order": false, "magnon_bandwidth_meV": null, "mean_spins_with_what_they_induce_μB": {"Cu": 1.0}, "chief_couplings": [{"pair": "Cu–Cu", "distance_Å": 7.29, "neighbours": 2, "J_meV": -0.11}, {"pair": "Cu–Cu", "distance_Å": 8.85, "neighbours": 2, "J_meV": -0.02}]}, "structure": {"cell": {"a": 7.287, "b": 8.85, "c": 10.854, "alpha": 101.07, "beta": 107.68, "gamma": 102.72}, "sites": [["N", "2i", 0.0659, 0.7957, 0.9539], ["H", "2i", 0.1622, 0.5871, 0.2374], ["H", "2i", 0.1344, 0.9474, 0.6443], ["H", "2i", 0.1859, 0.3965, 0.86], ["H", "2i", 0.3672, 0.8992, 0.0727], ["H", "2i", 0.4589, 0.6477, 0.0202], ["Cu", "1a", 0, 0, 0], ["C", "2i", 0.0412, 0.4823, 0.1684], ["C", "2i", 0.0795, 0.3363, 0.1317], ["C", "2i", 0.1536, 0.5098, 0.8861], ["C", "2i", 0.2043, 0.8739, 0.5925], ["C", "2i", 0.2547, 0.788, 1.0064], ["C", "2i", 0.3041, 0.647, 0.9756], ["C", "2i", 0.3603, 0.3491, 0.4546], ["C", "2i", 0.4112, 0.4205, 0.3609], ["C", "2i", 0.4476, 0.4272, 0.5912], ["S", "2i", 0.3236, 0.3117, 0.1894], ["Cl", "2i", 0.089, 0.8422, 0.4169], ["Cl", "2i", 0.166, 0.1001, 0.8736], ["Cl", "2i", 0.1654, 0.6882, 0.6344], ["Cl", "2i", 0.4643, 0.9772, 0.6491], ["F", "2i", 0.228, 0.2034, 0.4139], ["F", "2i", 0.3933, 0.3546, 0.6768]], "relaxed_in": "r²SCAN+rVV10", "starting_structure": "a measured one from the Crystallography Open Database"}, "ground_state": {"method": "r²SCAN+rVV10", "program": "dft", "energy_above_hull_meV_per_atom": 282, "magnetic_order": "ferromagnetic", "kind_of_order_is_decided_in_this_method": false}, "notes_on_the_results": {"notes": ["They are fitted to E = −Σ J e·e over pairs of unit vectors, so a positive J favours parallel spins. There are 3 couplings, out to 10.9 Å, which take in those of longer bonds. Of the couplings, 1 is too small to tell from none, and taken as none. The fit misses the energies by 0.01 meV per spin, where those energies span 0.27 meV per spin. One of the orders lies 0.27 meV per spin below the calculated order.", "All of one atom's couplings add up to: Cu −0.27 meV.", "Cooled in UppASD, the model ends in a spiral or canted state, 0.27 meV per spin below this order. In that state the Cu–Cu pairs at 7.29 Å that are parallel in this order have a mean cosine of −1.00, and the Cu–Cu pairs at 8.85 Å that are parallel in this order have a mean cosine of −1.00.", "In a classical Monte Carlo (UppASD) the cooled state orders at 0.34 K, against 1.0 K in mean field. Since that state isn't the collinear order that was calculated, neither of its temperatures is given as a value. In one direction its order has next to no stiffness, since its layers or chains are hardly coupled or since couplings cancel, and a lone layer or chain of such spins never quite orders. So the Monte Carlo's figure is only an estimate: the temperature at which the order spreads across the finite sample that was simulated, or across one of its layers. Whether and where the real crystal orders would depend on its anisotropy and on quantum fluctuations, which are left out.", "The remaining notes are on the crystal's structure and ground state.", "Its volume ends 6% smaller than in the measured structure from which it began. The calculation leaves out thermal and zero-point expansion.", "The magnetic order is undecided, since the lowest states are too close to rank with confidence. The spins lie 7.3 Å or more apart and hardly couple, so they would be paramagnetic at all but the lowest temperatures.", "The gap depends on the order: in r²SCAN+rVV10 and on the same k-points, another state, with opposed spins and no net moment, has a gap that is 0.08 eV wider."]}, "run_times": {"this_property": ["r²SCAN+rVV10 single point, 12 runs (90 atoms, spin-polarised): from 25 s (8 k-points) to 37 s (12 k-points) on 16 vCPUs (AMD EPYC), summing to 6.0 min.", "UppASD, classical Heisenberg Monte Carlo temperature scan with the model's ground state (1 spin and 2 couplings per cell, supercells of some thousands of spins): 24 s on 16 vCPUs (Intel Xeon).", "Together these used 1.7 vCPU-hours."]}}